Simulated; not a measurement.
{"formula": "Co3Ni4Ir2", "space_group": "C2/m", "property": "magnetocrystalline anisotropy and orbital moments", "method": {"name": "r²SCAN with spin–orbit coupling, in the projected form, by second variation, summed by tetrahedra, without the spins' canting", "program": "dft", "known_error": "On 20 ferromagnetic metals in our tests, given their measured structures and orders, it had the measured easy direction for 16 and the anisotropy constant within a factor of two for 10, but another order can reverse its sign. r²SCAN has no unique form for spins that can tilt. On 60 random magnets with small cells, in the DFT code but with smearing, older PAW data and coarser k-meshes, the spin–orbit part in its multicollinear form, which we trust less, differed from the projected form's by a median of 21%, and had the other sign for 6."}, "notes": ["The anisotropy field is 2K/M, the magnetic hardness is √(K/μ₀M²), and the bound on the energy product is for a coercivity as large as that field.", "With so heavy an element, second variation can be a third off a self-consistent result.", "The anisotropy is for 0 K, and includes the dipolar energy. We haven't tested the orbital moments against measurements.", "An element's sites are numbered as they come in the structure.", "The remaining notes are on the crystal's structure and ground state.", "r²SCAN puts the magnetic metals Cr, Fe and Co too low in energy beside many of their compounds, so one that has been made can seem unstable, most of all where that element is among its competing phases.", "The magnetic orders were compared without spin–orbit coupling, which is strong on Ir, and can change which is lowest.", "r²SCAN can give a metal moments that are too large, or that the real one lacks, and can choose the wrong order."], "values": {"anisotropy_constant_MJ_per_m3": 7.39, "anisotropy_energy_meV_per_magnetic_atom": 0.69, "easy_axis": "a", "hard_axis": "b", "direction_is_clear_of_the_k_point_error": true, "anisotropy_field_T": 15, "magnetic_hardness_parameter": 2.52, "bound_on_the_energy_product_kJ_per_m3": 291, "spin_magnetisation_T": 1.21, "orbital_moments_μB": {"spins along a": {"Co1": 0.109, "Co2": 0.103, "Ni1": 0.05, "Ni2": 0.056, "Ir": 0.136}, "spins along [0.32 0 1]": {"Co1": 0.091, "Co2": 0.094, "Ni1": 0.031, "Ni2": 0.045, "Ir": 0.135}}}, "structure": {"cell": {"a": 8.104, "b": 3.622, "c": 7.612, "beta": 110.31}, "sites": [["Co", "2a", 0, 0, 0], ["Co", "4i", 0.34, 0, 0.4471], ["Ni", "4i", -0.0004, 0, 0.6664], ["Ni", "4i", 0.3328, 0, 0.1112], ["Ir", "4i", 0.3299, 0, 0.7721]], "relaxed_in": "r²SCAN", "starting_structure": "a calculated one from the Alexandria database"}, "ground_state": {"method": "r²SCAN", "program": "dft", "energy_above_hull_meV_per_atom": 28, "magnetic_order": "ferromagnetic"}, "notes_on_the_results": {"notes": ["Spin–orbit coupling is added to the collinear state by second variation. In r²SCAN the spin moments within atomic spheres are Co1 2.08, Co2 2.06, Ni1 0.85, Ni2 0.89, Ir 0.89 μB. The magnetic atoms are taken to be those of Co1, Co2, Ni1 and Ni2.", "The easiest direction is a. Spins along [0.32 0 1] cost 0.69 meV per magnetic atom more, and along b, the hardest, 0.80. The barrier between the first two is K = 7.39 MJ/m³, to within about 0.19 from the k-points and how they are summed.", "In meV per magnetic atom, the energy along [0.32 0 1] less that along a is made of +0.66 from spin–orbit coupling in second variation with smearing, +0.03 from removing the smearing and +0.00 from the dipolar fields between the atoms (without a sample's shape). Half the change in each element's spin–orbit energy is Co +0.33, Ni −0.26, Ir +0.50. That splits what two elements cause together equally between them, and would add up to the first part if second order were exact.", "Orbital moments are means over a site's atoms, projected on orthogonalised (Löwdin) atomic orbitals, in second variation, and positive where parallel to the atom's spin.", "The dipolar part is summed over the spin density of the run without spin–orbit coupling. It leaves out each atom's field on itself, taking an atom to be all the points that lie nearest to it.", "In its projected form, r²SCAN sees the spin density only along the direction that is being tested, so a tilt of the spins away from that direction has no exchange field. Symmetry lets the spins cant when they lie along some of these directions. The projected form leaves out the energy of that canting, which can exceed the whole anisotropy, and reverse its sign.", "The finest k-mesh has 3,600 points. The directions' energies are summed on it by tetrahedra, which have no smearing but converge more slowly with the k-mesh. The density, the spin and orbital moments and the elements' shares have a Gaussian smearing of 0.1 eV. The PAW data and the cutoff, of 627 eV, are the defaults of the DFT code."]}, "run_times": {"this_property": ["r²SCAN single point (9 atoms, 450 k-points, spin-polarised): 2.0 min on 8 vCPUs (Intel Xeon).", "NumPy and SciPy, dipolar sum over the spin density: 5 s on 8 vCPUs (Intel Xeon).", "r²SCAN single point with force-theorem magnetic anisotropy, continued from the converged state (9 atoms, 450 k-points, 3,600-point k-mesh for the non-self-consistent bands, spin-polarised): 8.6 min on 8 vCPUs (Intel Xeon).", "Together these used 86 vCPU-minutes."]}}